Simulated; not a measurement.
{"formula": "InTe", "space_group": "Fm-3m", "property": "the optical frequencies, with the atoms that move in each", "method": {"name": "lattice dynamics at Γ, starting from the crystal as relaxed in rev-vdW-DF2", "program": "VASP 6.6.1", "run_in": "rev-vdW-DF2", "as_run": ["VASP calculated the vibrations at Γ from displacements in rev-vdW-DF2, for the relaxed crystal."], "in_general": "The harmonic frequencies at the zone centre of the primitive cell are calculated in the ground state's own method and magnetic order, for a metal or an insulator. They leave out the longitudinal shift, anharmonicity and the rest of the zone, so they can't show that a crystal is stable. Against 15 or more crystals' measurements, r²SCAN's and HSE06's highest frequency was typically 2 or 3% off, more if soft. Our DFT code gives the force constants, or VASP the forces on displaced atoms, from which our own scripts take them. The scripts impose the crystal's symmetry and the acoustic sum rule, and find the modes."}, "notes": ["VASP calculated the vibrations at Γ from displacements in rev-vdW-DF2, for the relaxed crystal."], "structure": {"cell": {"a": 6.24}, "sites": [["In", "4a", 0, 0, 0], ["Te", "4b", 0.5, 0.5, 0.5]], "relaxed_in": "rev-vdW-DF2", "starting_structure": "a measured one from the Crystallography Open Database"}, "values": {"lowest_optical_vibration_at_Γ_in_cm⁻¹": 85, "highest_vibration_at_Γ_without_the_longitudinal_shift_in_cm⁻¹": 85}, "notes_on_the_results": {"notes": ["Optical vibrations at Γ in cm⁻¹: 85 (×3). Its kinetic energy is 53% In and 47% Te.", "Each element's frequency in cm⁻¹, if one of its atoms moved in every primitive cell, all in step, with the other atoms held, as a root mean square over sites and directions: In 62 and Te 58. The root mean square of all the frequencies at Γ, with the three acoustic ones as zero, is 60 cm⁻¹."]}, "run_times": {"this_calculation": ["VASP, rev-vdW-DF2 forces in one displaced cell for Γ phonons, 2 runs (2 atoms, 15×15×15 k-mesh): 67 to 76 s each on 16 vCPUs (AMD EPYC)."]}}